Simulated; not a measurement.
{"formula": "Mg4Pd5Au4", "space_group": "I4/m", "property": "relaxed structure and formation energy", "method": {"name": "r²SCAN", "program": "dft", "known_error": "On alloys and other crystals with few anions or none in our tests, it missed measured formation enthalpies by 0.05 eV per atom and volumes by 1.5% on average. Its competing phases and elements may have used any of our builds. Put on one zero, their energies agreed within 0.13 meV per atom in nine of ten, but about one magnetic run in fifty ended in another state."}, "notes": ["A learned potential took the relaxation's first steps, and DFT finished it. No distortion of lower symmetry was looked for, except any that an order of spins or orbitals brings, so the crystal may be unstable against one.", "The values with spin–orbit coupling rest on a further run, with no atom moved. All the others leave it out.", "The hull is built from a list of measured and predicted phases of these elements, in the same method. Most of those were relaxed by a learned potential and then loosely by DFT, which in a few left the potential's cell as it was.", "In our tests the cohesive energies of 22 transition metals missed by 0.4 eV per atom on average, and a compound carries its elements' errors in proportion.", "The states at the Fermi level are averaged over about 0.1 eV.", "A label such as Pd1 counts that element's sites, in the structure's order.", "The formation energy is relative to hcp Mg, fcc Pd (ferromagnetic in r²SCAN, unlike the real metal; the moments lower that metal by about 10 meV per Pd atom) and fcc Au.", "Our list of phases has no other structure of this formula, so none was compared."], "structure": {"cell": {"a": 10.175, "c": 4.057}, "sites": [["Mg", "8h", 0.1353, 0.2242, 0], ["Pd", "2a", 0, 0, 0], ["Pd", "8h", 0.3111, 0.4484, 0], ["Au", "8h", 0.0904, 0.619, 0]], "relaxed_in": "r²SCAN", "before_relaxation": {"source": "a calculated one from the Alexandria database", "space_group": "I4/m", "cell": {"a": 10.259, "c": 4.107}, "sites": [["Mg", "8h", 0.1348, 0.2246, 0], ["Pd", "2a", 0, 0, 0], ["Pd", "8h", 0.3112, 0.4468, 0], ["Au", "8h", 0.0911, 0.6186, 0]]}}, "values": {"formation_energy_eV_per_atom": -0.534, "energy_above_hull_meV_per_atom": 56, "cohesive_energy_eV_per_atom": 3.69, "band_gap_eV": 0.0, "states_at_fermi_level_per_eV_per_atom": 0.33, "unenhanced_sommerfeld_coefficient_mJ_per_K2_per_mol_of_atoms": 0.77, "density_g_per_cm3": 11.21, "volume_Å3_per_atom": 16.16, "magnetic_order": "none", "formation_energy_with_spin_orbit_eV_per_atom": -0.535, "band_gap_with_spin_orbit_eV": 0.0, "states_at_fermi_level_with_spin_orbit_per_eV_per_atom": 0.34, "dimensions_of_bonding": 3, "is_polar": false, "nearest_neighbours_Å": {"Mg–Pd": 2.66, "Mg–Au": 2.77}, "neighbours": {"Mg": "6 Pd at 2.66 to 2.90 Å, 4 Au (2 at 2.77, 1 at 2.80 and 1 at 2.85 Å) and 2 Mg at 3.14 Å [cuboctahedron]", "Pd1": "4 Mg at 2.66 Å and 8 Pd at 2.84 Å [cuboctahedron]", "Pd2": "5 Mg (2 at 2.74, 2 at 2.80 and 1 at 2.90 Å), 4 Pd (2 at 2.82 and 2 at 2.84 Å) and 3 Au at 2.84 Å [cuboctahedron]", "Au": "4 Mg (2 at 2.77, 1 at 2.80 and 1 at 2.85 Å), 3 Pd at 2.84 Å and 5 Au (4 at 2.96 and 1 at 3.04 Å) [cuboctahedron]"}, "lowest_mixture_of_other_formulas": [{"formula": "Mg2Pd3Au3", "space_group": "Pmmm", "share_of_atoms": 0.385, "formation_energy_eV_per_atom": -0.554, "structure_is_from": "OQMD"}, {"formula": "Mg5Pd6Au", "space_group": "Immm", "share_of_atoms": 0.346, "formation_energy_eV_per_atom": -0.671, "structure_is_from": "Alexandria"}, {"formula": "MgPdAu2", "space_group": "P4/mmm", "share_of_atoms": 0.269, "formation_energy_eV_per_atom": -0.536, "structure_is_from": "Alexandria"}], "energy_above_that_mixture_meV_per_atom": 56}, "notes_on_the_results": {"notes": ["No lower state came from starting with parallel spins."]}, "run_times": {"relaxation_and_ground_state": ["The learned potential PET-MAD, first guess at the structure, which DFT may not use (13 atoms): 11 s on 4 vCPUs (Intel Xeon).", "r²SCAN single point, 4 runs (13 atoms): from 14 s (160 k-points, light settings) to 22 s (160 k-points, spin-polarised, light settings) on 4 vCPUs (Intel Xeon), summing to 73 s.", "r²SCAN single point (13 atoms, 648 k-points): 9 s on 16 vCPUs (Intel Xeon).", "r²SCAN relaxation (13 atoms, 180 k-points, 5 steps): 9 s on 16 vCPUs (Intel Xeon).", "r²SCAN single point with band energies (13 atoms, 320 k-points, bands at 166 k-points): 12 s on 16 vCPUs (Intel Xeon).", "r²SCAN single point with density of states (13 atoms, 81 k-points, 648-point k-mesh for the density of states): 9 s on 16 vCPUs (Intel Xeon).", "r²SCAN+SOC single point with density of states (13 atoms, 81 k-points, 648-point k-mesh for the density of states): 23 s on 16 vCPUs (Intel Xeon).", "Together these used 22 vCPU-minutes."]}}